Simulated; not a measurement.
{"formula": "CeRhIn5", "space_group": "P4/mmm", "property": "phonon-limited electrical resistivity", "method": {"name": "An attempt at harmonic phonons and their coupling to each spin's electrons by linear response in PBEsol, without spin–orbit coupling, and then at the Boltzmann equation with the spins held as they came out, whose result our own script scales to the converged plasma energies", "program": "dft"}, "notes": ["Magnons and disorder of the spins are left out. They add to the resistivity and mix the two spins' currents, the more so the nearer the ordering temperature is, which isn't calculated here. PBEsol treats the f electrons of Ce as ordinary band electrons, which is wrong where they are nearly localised. Spin–orbit coupling, which mixes the spins, is left out too, and may matter with Ce.", "These numbers are for spins that are held in order, which can itself make directions differ. If the real crystal orders only below 300 K, or not at all, then at 300 K its current isn't polarised, and any disordered moments may scatter more than the phonons do.", "It's in PBEsol since we don't run r²SCAN's linear response on magnets.", "The remaining notes are on the crystal's structure and ground state.", "r²SCAN leaves the 4f electron of trivalent Ce at the Fermi level, which can make an insulator a metal. A partly filled 4f shell has several states in r²SCAN, and a calculation can end in one that is up to 0.1 eV per atom above the lowest.", "r²SCAN can give a metal moments that are too large, or that the real one lacks, and can choose the wrong order."], "caution": "Some of these results are doubtful; see the notes after them.", "structure": {"cell": {"a": 4.686, "c": 7.53}, "sites": [["Ce", "1a", 0, 0, 0], ["Rh", "1b", 0, 0, 0.5], ["In", "1c", 0.5, 0.5, 0], ["In", "4i", 0, 0.5, 0.3051]], "relaxed_in": "r²SCAN", "starting_structure": "a calculated one from the Materials Project"}, "values": {"resistivity_300K_microohm_cm": null}, "measured": ["The measured Néel temperature of its Ce atoms is 3.8 K, by neutron diffraction, on a single crystal (Bao et al., arXiv:cond-mat/0010196, 2000).", "The measured resistivity is 23.08 μΩ cm, in the basal plane, at 300 K, by a four-probe technique, on a single crystal (Park et al., arXiv:0910.2287, 2009).", "A measured resistivity includes scattering by defects, and in a magnet by spins."], "ground_state": {"method": "r²SCAN", "program": "dft", "energy_above_hull_meV_per_atom": 0, "magnetic_order": "antiferromagnetic"}, "notes_on_the_results": {"notes": ["No value is given. PBEsol loses or turns 45% of its moments, so the response would be of another state than the ground state's. Either state may be the real one.", "Its moments change by 100% with the smearing and k-points of the linear response, so they are too fragile for it. The run's numbers follow all the same. They may be far off.", "The DFT code relaxed the crystal again in PBEsol, starting from the ground state's magnetic order, where its volume is 3.7% smaller. The moments within its atoms' spheres are 45% below the ground state's. Linear response gave its harmonic phonons and their coupling to each spin's electrons, on a mesh that stands for a supercell 15 Å wide.", "With the spins held as they came out, the Boltzmann equation gives a perfect crystal 19.3 μΩ cm from phonons at 300 K, as the inverse of its mean conductivity. It is 16.4 in the plane of a and b, and 29.5 along c. The mean free path, weighted by the current, is 7.66 nm.", "Carriers, in PBEsol: those of each spin have a plasma energy of 2.41 eV and 0.69 states per eV per atom, with λ = 0.18 and λ_tr = 0.21. λ_tr counts each collision by how much it turns the current.", "The two spins conduct alike along every direction, so the current isn't polarised.", "By Drude's formula, the resistivity is scaled from the plasma energies on the Fermi surface's mesh to the converged ones. On half as many points along each axis of that mesh, it differs by up to 12%. For any spin that carries much of the current, the full mesh's density of states is within 3% of the converged one. The phonons' own mesh wasn't refined. The phonons were calculated directly at none of the wavevectors that would double the magnetic cell, so an instability there could be missed."], "on_the_method": {"known_error": "It leaves out magnons and disorder of the spins, and in our tests it gave 0.24 to 0.79 times the measured resistivities of seven magnets that are ordered at 300 K, and Fe's current a polarisation of 21%, against 77% measured in a film (arXiv:2412.20531), but no crystal in those tests has f electrons among its bands. Those runs had passed the checks that this one failed."}}, "run_times": {"this_property": ["PBEsol single point, 2 runs (14 atoms, spin-polarised): 14 s (32 k-points) and 42 s (288 k-points) on 4 vCPUs (AMD EPYC).", "PBEsol relaxation (14 atoms, 147 k-points, spin-polarised, 5 steps): 15 s on 16 vCPUs (AMD EPYC).", "PBEsol DFPT electron–phonon coupling with its ground state and Boltzmann resistivity (14 atoms, 72 k-points, 9-point q-mesh, 1,944-point fine k- and q-mesh, spin-polarised): 9.1 h on 60 vCPUs (Intel Xeon).", "Together these used 548 vCPU-hours."]}}